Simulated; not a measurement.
{"formula": "Y2Ni2Ge3", "space_group": "Cmcm", "property": "Bader charges", "method": {"name": "r²SCAN, with Bader's analysis of the density", "program": "our DFT code", "known_error": "In our tests on over 100 crystals, our DFT code's and VASP's mean charges of an element differed by 0.01 e in the median, and by about 0.3 e at most, in perchlorates, where our DFT code's match a calculation with all the electrons."}, "notes": ["Sites are numbered by element in the order of the structure's list, and are given only where an element's atoms differ by 0.05 e or more.", "A Bader charge is not an oxidation state: in a salt it's usually smaller, and in an alloy it also counts how the atoms share the space.", "Our own script averages the atoms' charges, and gives any maximum of the density on a bond between two like atoms of a non-metal or metalloid to those atoms.", "Electrons between the atoms, as in an electride, count as an atom's unless the density has a maximum there."], "values": {"mean_charges_e": {"Y": 1.63, "Ni": -0.35, "Ge": -0.86}, "charges_of_unlike_sites_e": {"Ge1": -0.52, "Ge2": -1.02}, "mean_basin_volumes_Å3": {"Y": 15.0, "Ni": 14.3, "Ge": 21.2}}, "structure": {"cell": {"a": 4.129, "b": 17.666, "c": 6.701}, "sites": [["Y", "4c", 0, 0.0516, 0.25], ["Y", "4c", 0, 0.8408, 0.25], ["Ni", "8f", 0, 0.3017, 0.5552], ["Ge", "4c", 0, 0.2226, 0.25], ["Ge", "8f", 0, 0.4327, 0.0601]], "relaxed_in": "r²SCAN", "starting_structure": "a calculated one from the Alexandria database"}, "ground_state": {"method": "r²SCAN", "program": "our DFT code", "energy_above_hull_meV_per_atom": 29, "magnetic_order": "none"}, "run_times": {"this_property": ["Our DFT code, r²SCAN single point with Bader charges (14 atoms, 360 k-points): 19 s on 16 vCPUs (AMD EPYC)."]}}